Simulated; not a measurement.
{"formula": "CeOs4P12", "space_group": "Im-3", "property": "relaxed structure and ground state", "method": {"name": "r²SCAN+D4", "program": "dft", "in_general": "The crystal is relaxed with density functional theory in a plane-wave PAW code, using r²SCAN+D4, with spin. That is r²SCAN, a meta-GGA functional, with the D4 correction for dispersion forces. DFT starts from a learned potential's guess (PET-MAD or PET-OMat) where that lies near the starting structure, and from the starting structure too where the guess goes far. A few collinear magnetic orders are tried wherever a moment survives, and the relaxation keeps the starting symmetry unless such an order lowers it. All this is at 0 K, for perfectly ordered crystals, without zero-point energy, spin–orbit coupling or a Hubbard U. D4 adds an attraction between pairs of atoms, whose strength goes by their elements, their numbers of neighbours and their estimated charges, and a term for triples. For many elements the pairs' strength can change abruptly with the number of neighbours, which put steps of up to 40 meV per atom in the energies of their measured crystals as we scaled the cells. Such steps turned up with Be, Na, Mg, K, Ca, Cr, Mn, Fe, Co, Ni, Rb, Sr, Tc, Ru, Pd, In, Sn, Cs, Ba, Eu, Re, Os, Tl and Pb, though seldom with some of them. Smaller ones, of up to about 7 meV per atom, also turned up with some of the other elements, most often Mo and W."}, "notes": ["r²SCAN leaves the 4f electron of trivalent Ce at the Fermi level, which can make an insulator a metal. A partly filled 4f shell has several states in r²SCAN, and a calculation can end in one that is up to 0.1 eV per atom above the lowest.", "The dispersion term of r²SCAN+D4 can change abruptly with an atom's number of neighbours. As we scaled measured crystals' cells, this put steps of up to 13 meV per atom in the energies of some with Os. We didn't check this crystal or its elements' references for such a step. One could make its cell and energy wrong."], "structure": {"cell": {"a": 8.067}, "sites": [["Ce", "2a", 0, 0, 0], ["Os", "8c", 0.25, 0.25, 0.25], ["P", "24g", 0, 0.1431, 0.3559]], "relaxed_in": "r²SCAN+D4", "starting_structure": "a calculated one from the Materials Project", "before_relaxation": {"space_group": "Im-3", "cell": {"a": 8.084}, "sites": [["Ce", "2a", 0, 0, 0], ["Os", "8c", 0.25, 0.25, 0.25], ["P", "24g", 0, 0.143, 0.3555]]}}, "values": {"volume_Å3_per_atom": 15.44, "density_g_per_cm3": 8.05, "formation_energy_eV_per_atom": -0.746, "band_gap_eV": 0.23, "least_direct_gap_eV": 0.29, "magnetic_order": "antiferromagnetic", "net_spin_moment_μB_per_formula_unit": 0.0, "largest_atomic_spin_moment_μB": 0.54}, "notes_on_the_results": {"notes": ["Relaxed CeOs₄P₁₂: space group Im-3, 17 atoms in the primitive cell, 15.44 Å³ per atom, 8.05 g/cm³", "Neighbours: Ce has 12 P at 3.09 Å and 8 Os at 3.49 Å. Os has 6 P at 2.35 Å and 2 Ce at 3.49 Å [OsP₆ octahedron, angles 83 to 97°]. P has 2 P at 2.31 and 2.32 Å, 2 Os at 2.35 Å and 1 Ce at 3.09 Å.", "Formation energy: −0.746 eV per atom, from fcc Ce (space group Fm-3m), hcp Os (space group P6_3/mmc) and black P (space group Cmce; measured enthalpies usually start from red P or else from white P, which lies higher).", "Magnetism: antiferromagnetic, with no net moment. Spins are opposed in all of the Ce–Ce pairs at 6.99 Å and in none at 8.07 Å. The spins form alternating (100) layers, 4.0 Å apart. The moments within atomic spheres, whose radii are about 0.4 of each atom's shortest bond and so grow with it, are Ce ±0.54 μB.", "This is the lowest state found from six collinear starts. On the structure relaxed from parallel spins, rougher runs with fewer k-points give the states these energies in meV per Ce, by the share of Ce–Ce pairs that are opposed: this order (all at 6.98 Å), −17.1; half at 6.98 Å, −8.3; no moments, 0. With each relaxed and with the full k-points, this state lies 17.5 meV per Ce below the state without moments.", "Band gap (r²SCAN+D4): 0.23 eV, indirect. The least direct gap is 0.29 eV. That is in the zone of the magnetic cell, which is twice as large as the crystal's primitive cell and folds its bands."]}, "run_times": {"this_calculation": ["r²SCAN+D4 single point, 10 runs: from 5 s (17 atoms, 4×4×4 k-mesh, light settings) to 45 s (17 atoms, 32 k-points, spin-polarised) on 4 vCPUs (AMD EPYC), summing to 2.9 min.", "r²SCAN+D4 single point, 3 runs (spin-polarised): from 18 s (17 atoms, 4×4×4 k-mesh, light settings) to 1.9 min (34 atoms, 108 k-points) on 16 vCPUs, summing to 2.5 min.", "r²SCAN+D4 relaxation, 5 runs: from 17 s (17 atoms, 5×5×5 k-mesh, 5 steps) to 2.2 min (17 atoms, 6×6×6 k-mesh, spin-polarised, 4 steps) on 16 vCPUs, summing to 7.2 min.", "r²SCAN+D4 single point with band energies, 2 runs (34 atoms, 108 k-points, spin-polarised): 82 s (bands at 23 k-points) and 2.2 min (bands at 32 k-points) on 16 vCPUs (Intel Xeon).", "Together these used 3.7 vCPU-hours."]}}